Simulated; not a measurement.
{"formula": "LaFeN2", "space_group": "P3_121", "property": "lattice thermal conductivity", "of": {"temperature_K": 300}, "method": {"name": "the phonons' Boltzmann equation with three-phonon, four-phonon and isotope scattering but none by spins, and wave-like tunnelling between branches, on forces from r²SCAN", "program": "The DFT code, phono3py 4.13 and FourPhonon 1.3, with our own scripts for the force constants", "known_error": "In our test of r²SCAN near 300 K on 44 crystals that are bonded in three dimensions, it lay typically 13% above single crystals' measured values and 50% above polycrystals', and one in ten was off by a factor of 2. None of those was a metal or a magnet, or held hydrogen."}, "notes": ["The crystal is taken as perfectly ordered, and any mixing of its elements on one kind of site, as in a solid solution, would usually lower the conductivity, and greatly if their masses differ widely.", "The conductivity is a mean over directions, for the perfect lattice as it is at 0 K, whether or not that survives to this temperature.", "The force constants were fitted to the forces in 58 randomly displaced supercells, with Born charges found by perturbation theory with PBEsol+U, on the crystal as relaxed in that, with a U of 3.5 eV on Fe.", "The forces are those of the antiferromagnetic state that was calculated, at 0 K. Heat that the spins carry is left out, and so is their scattering of phonons. That scattering would lower the lattice's part, above all where the spins are disordered. In our test at 300 K, MnF₂, MnO and MnTe, and NiO and Fe₂O₃ with a U, came out at 0.7 to 1.4 times their measured conductivities, but Cr₂O₃ at 3.4 times.", "The strongest bonds set the cubic forces' share, which says little of a loosely held atom.", "The carriers' medians are weighted by the heat that each mode carries, and that of the free path needn't be the product of the other two. These medians follow whichever modes still carry the heat, so more scattering can raise them.", "Branches are counted from the lowest at each wavevector.", "The phonons' mesh has 729 wavevectors, and a listed mode's share of the heat is that of all its equivalent wavevectors together. The modes nearest Γ also stand for the longer waves that the mesh misses, so their shares, and those of the lowest frequencies, depend on the mesh.", "Tunnelling between branches is in the conductivity, and is left out of the shares of the heat and of the medians.", "The heat capacity and the diffusivity too are the vibrations' alone.", "Wavevectors q are in the reciprocal axes of the conventional cell.", "The remaining notes are on the crystal's structure and ground state.", "r²SCAN can choose the wrong magnetic order, or give one to a crystal that really has none."], "caution": "The crystal's structure or ground state is in some doubt; see the notes after the results.", "structure": {"cell": {"a": 5.628, "c": 6.458}, "sites": [["La", "3a", 0.3489, 0, "1/3"], ["Fe", "3b", 0.4182, 0, "5/6"], ["N", "6c", 0.1202, 0.6908, 0.9534]], "relaxed_in": "r²SCAN", "starting_structure": "a calculated one from the Alexandria database"}, "values": {"conductivity_W_per_m_K": 8.0, "conductivity_by_axis_W_per_m_K": {"a": 7.4, "b": 7.4, "c": 9.0}, "isotopically_pure_conductivity_W_per_m_K": 8.0, "conductivity_in_100_nm_grains_W_per_m_K": 3.9, "conductivity_by_axis_within_one_100_nm_grain_W_per_m_K": {"a": 3.5, "b": 3.5, "c": 4.8}, "frequency_below_which_heat_is_carried_in_100_nm_grains_cm-1": {"50%": 67, "90%": 141}, "percent_of_heat_by_the_lowest_three_branches_in_100_nm_grains": 75, "lattice_thermal_diffusivity_mm2_per_s": 3.5, "isochoric_heat_capacity_MJ_per_m3_K": 2.27, "heat_carriers": {"median_free_path_nm": 93, "median_speed_km_per_s": 3.0, "median_lifetime_ps": 31, "percent_of_heat_capacity_that_carries_half_the_heat": 0.48}, "frequency_below_which_heat_is_carried_cm-1": {"50%": 54, "90%": 104}, "percent_of_heat_by_frequency_cm-1": {"0 to 40": 31, "40 to 60": 33, "60 to 80": 19, "80 to 100": 6, "100 to 120": 3, "120 to 140": 3, "over 140": 5}, "percent_of_heat_by_branch": {"1": 27, "2": 32, "3": 28, "4": 2, "5": 2, "6": 1, "7 to 36": 8}, "modes_that_carry_the_most_heat": [{"branch": 3, "at": "q = (1/9, 0, 0)", "equivalent_wavevectors": 6, "frequency_cm-1": 44, "speed_km_per_s": 5.5, "lifetime_ps": 45, "percent_of_heat": 6.7}, {"branch": 1, "at": "q = (1/9, 0, 0)", "equivalent_wavevectors": 6, "frequency_cm-1": 24, "speed_km_per_s": 3.1, "lifetime_ps": 130, "percent_of_heat": 5.8}, {"branch": 2, "at": "q = (1/9, 0, 0)", "equivalent_wavevectors": 6, "frequency_cm-1": 25, "speed_km_per_s": 3.1, "lifetime_ps": 94, "percent_of_heat": 4.4}, {"branch": 3, "at": "q = (1/9, 0, 1/9)", "equivalent_wavevectors": 6, "frequency_cm-1": 55, "speed_km_per_s": 5.5, "lifetime_ps": 31, "percent_of_heat": 3.6}, {"branch": 3, "at": "q = (0, 1/9, 1/9)", "equivalent_wavevectors": 6, "frequency_cm-1": 55, "speed_km_per_s": 5.4, "lifetime_ps": 31, "percent_of_heat": 3.4}, {"branch": 2, "at": "q = (0, 1/9, 1/9)", "equivalent_wavevectors": 6, "frequency_cm-1": 31, "speed_km_per_s": 3.1, "lifetime_ps": 90, "percent_of_heat": 3.4}, {"branch": 3, "at": "q = (0, 0, 1/9)", "equivalent_wavevectors": 2, "frequency_cm-1": 34, "speed_km_per_s": 5.8, "lifetime_ps": 80, "percent_of_heat": 3.3}, {"branch": 2, "at": "q = (1/9, 0, 1/9)", "equivalent_wavevectors": 6, "frequency_cm-1": 31, "speed_km_per_s": 3.1, "lifetime_ps": 89, "percent_of_heat": 3.3}], "heat_capacity_weighted_anharmonic_linewidth_percent_of_frequency": 1.3, "cubic_forces_at_classical_thermal_displacements_percent_of_harmonic": 16, "four_phonon_percent_of_heat_carrying_phonons_scattering": 3, "tunnelling_percent_of_conductivity": 3}, "ground_state": {"method": "r²SCAN", "program": "dft", "energy_above_hull_meV_per_atom": 0, "magnetic_order": "antiferromagnetic"}, "notes_on_the_results": {"notes": ["The conductivity would be 3% higher without four-phonon scattering, and unchanged in the relaxation-time approximation.", "Our own correction for the longest sound waves, which phono3py's mesh samples poorly, gives 17% of the conductivity.", "The grains' walls are taken to scatter every phonon. The conductivity in grains includes 0.20 W/(m K) of tunnelling, which was calculated again with the walls' scattering added to the modes' widths. The values by axis within one grain include tunnelling.", "By the fitted force constants, the lowest optical mode at Γ is 108 cm⁻¹, moving the atoms mostly along c, with 84% of its kinetic energy on La; and the lowest mode of the waves that double the cell, at M, is 66 cm⁻¹, moving the atoms mostly perpendicular to c, with 84% of its kinetic energy on La. A mode can be low because its atoms are heavy, so these shares needn't show which atom is held most loosely.", "A separate calculation of its harmonic spectrum, by frozen waves, found no imaginary mode at its own wavevectors.", "The remaining notes are on the crystal's structure and ground state.", "Without a U, the gap in r²SCAN of a compound with moments on an open d shell can be several times too narrow."]}, "run_times": {"this_property": ["Drawing of randomly displaced supercells: 2 s on 4 vCPUs (AMD EPYC).", "r²SCAN single point, 62 runs (spin-polarised): from 31 s (72 atoms, 2×2×2 k-mesh) to 2.1 min (120 atoms, 2×2×2 k-mesh) on 16 vCPUs (AMD EPYC), summing to 68 min.", "PBEsol+U single point (24 atoms, 36 k-points, spin-polarised): 15 s on 4 vCPUs (AMD EPYC).", "PBEsol+U single point (24 atoms, 144 k-points, spin-polarised): 16 s on 16 vCPUs (AMD EPYC).", "PBEsol+U relaxation (24 atoms, 36 k-points, spin-polarised, 5 steps): 15 s on 16 vCPUs (AMD EPYC).", "PBEsol+U single point with band energies, 2 runs (24 atoms, 144 k-points, spin-polarised): 26 s (bands at 24 k-points) and 41 s (bands at 52 k-points) on 16 vCPUs (AMD EPYC).", "PBEsol+U DFPT permittivity and Born charges with their ground state (24 atoms, 75 k-points, further k-points of its own for the field's response, spin-polarised): 66 s on 16 vCPUs (AMD EPYC).", "phono3py and FourPhonon, phonon Boltzmann transport with three-phonon scattering and randomly sampled four-phonon processes, after a fit of force constants to given forces (12 atoms, 729 three-phonon q-points): 3.1 min on 16 vCPUs (AMD EPYC).", "Together these used 20 vCPU-hours."]}}